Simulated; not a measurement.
{"formula": "ZnIn2Se4", "space_group": "I-4", "property": "band gap under pressure", "method": {"name": "r²SCAN+rVV10, from cells of slightly less and more volume with the shape and atoms relaxed, at 0 K", "program": "dft", "known_error": "In our tests of r²SCAN on nine mostly stiff crystals without moments, the gap's dE/d ln V was on average 1.0 eV from the measured one and its dE/dP 7 meV per GPa, though a soft crystal's error per GPa can be many times that."}, "notes": ["The remaining notes are on the crystal's structure and ground state.", "The gap in r²SCAN+rVV10 is typically 20 to 30% too narrow, by our tests."], "caution": "Some of these results are doubtful; see the notes after them.", "values": {"gap_slope_with_pressure_meV_per_GPa": 20.1, "gap_slope_with_log_volume_eV": -0.77, "least_direct_gap_slope_with_log_volume_eV": -0.77, "hydrostatic_bulk_modulus_GPa": 38.5}, "structure": {"cell": {"a": 5.702, "c": 11.535}, "sites": [["Zn", "2a", 0, 0, 0], ["In", "2b", 0, 0, 0.5], ["In", "2c", 0, 0.5, 0.25], ["Se", "8g", 0.2153, 0.2635, 0.8685]], "relaxed_in": "r²SCAN+rVV10", "starting_structure": "a measured one from the Crystallography Open Database"}, "ground_state": {"method": "r²SCAN+rVV10", "program": "dft", "energy_above_hull_meV_per_atom": 0, "band_gap_eV": 1.47, "magnetic_order": "none"}, "notes_on_the_results": {"notes": ["With 2% less and more volume (steps of 0.02 in ln V), and the shape and atoms relaxed, the pressure changes by +0.81 and −0.73 GPa, which is a bulk modulus of 38.5 GPa. Each 1% of volume changes a by 0.33% and c by 0.35%.", "The r²SCAN+rVV10 gap changes by +15 meV when squeezed and by −16 meV when stretched, so dE/d ln V is −0.77 eV and dE/dP is 20.1 meV per GPa.", "The gap stays direct, so the least direct gap has nearly the same slope.", "A slope of under 1 eV in the volume is within the method's error, so even its sign is unsure."]}, "run_times": {"this_property": ["r²SCAN+rVV10 relaxation in a fixed cell, 7 runs (7 atoms, 200 k-points): from 6 s (2 steps) to 12 s (3 steps) on 16 vCPUs (AMD EPYC), summing to 66 s.", "r²SCAN+rVV10 single point with band energies, 3 runs (7 atoms, 4×4×4 k-mesh, bands at 44 k-points): 13 to 14 s each on 4 vCPUs (AMD EPYC), summing to 40 s.", "Together these used 20 vCPU-minutes."]}}